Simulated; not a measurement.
{"material": "amorphous SiO₂/largely crystalline HfO₂ with an oxide layer of 75% Mg and 25% Ba", "family": "dipole layers between amorphous silica and largely crystalline hafnia", "design": {"dopant": "Mg", "codopant": "Ba", "share": 25}, "added_cations_1e14_per_cm2": {"Ba": 1.81, "Mg": 5.44}, "method": "Learned potentials made this structure. NEP89 quenched the two films, and PET-MAD relaxed them, and then, with every mass set to 25 u, melted the middle of the stack at 5000 K, held it at 3200 K for 4.5 ps, cooled it to 1400 K in 9 ps and then to 100 K, and relaxed it. r²SCAN at 500 eV (PAW, Γ point, dipole correction) then relaxed it for up to 12 steps, towards 0.12 eV/Å. Atoms tagged 0 stayed where the potentials put them, and those tagged 2 moved as one body. The undoped stacks' and crystalline oxides' values were calculated beforehand in the DFT code, with the same PAW files. A threshold shift is the vacuum step of a blank, which is the same stack with a layer of HfO₂, less this stack's.", "check_against_measurements": "This method missed its check: for six elements, differences between mean shifts were 0.32 V off, where 0.25 was allowed and predicting no change gives 0.44. That supports a large change's direction, and not its size. The other quantities are unchecked. No measured shift was compared for Ba.", "limits": "There is no silicon channel, gate metal or fixed charge, and the layer was put at the interface by hand. The potentials have no explicit long-range electrostatics. PET-MAD's energies favour large dipoles more than r²SCAN's do, so it probably exaggerates differences between layers. The slab's free faces can set its gap. The melt's height is fixed by an assumed volume for each oxide, which the added thickness mostly repeats.", "note": "This is one small glass. Its step scatters from glass to glass by 0.6 to 1.2 V, depending on the layer, so only the mean of many is a prediction. A state's shares are as the DFT code divides it among the atoms, and another division would give other shares.", "zero_of_the_shifts": "The blank only adds HfO₂ to HfO₂, which should shift nothing, yet its vacuum step lies 0.26 ± 0.05 V from that of the stack with no layer, for an unknown cause. So the zero of these shifts is unsure by about that much, and those from the blank were mostly more negative than the measured ones.", "threshold_shift_of_all_cells_V": {"mean": -0.705, "standard_error": 0.079, "cells": 128, "mean_from_the_stack_with_no_layer": -0.441}, "r2SCAN": {"vacuum_step_hafnia_less_silica_eV": -1.367, "slab_gap_eV": 3.57, "highest_filled_state_shares": {"O": 0.94, "Si": 0.01, "Hf": 0.01, "Mg": 0.05, "Ba": 0.0}, "lowest_empty_state_shares": {"O": 0.59, "Si": 0.03, "Hf": 0.24, "Mg": 0.09, "Ba": 0.04}, "threshold_shift_V": -0.225, "largest_force_left_eV_per_angstrom": 0.08, "dopants": {"Ba": {"effective_coordination_number": 6.51, "oxygen_bond_angstrom": 2.775, "share_of_its_oxygens_on_Si": 0.5, "share_of_its_oxygens_on_Hf": 0.5}, "Mg": {"effective_coordination_number": 4.09, "oxygen_bond_angstrom": 2.002, "share_of_its_oxygens_on_Si": 0.41, "share_of_its_oxygens_on_Hf": 0.64}}, "Si_O_Si_bridges": 44, "oxygens_on_one_Si": 8, "O_O_bonds": 0}, "structure_from_the_learned_potentials": {"cell_angstrom": [10.5, 10.5, 28.0], "elements": "O O O Si O Si O Si O O O Si Si O Si O Si O O Si O O O Si Si O O O Si Si O Si O Si O Si O Si O Si O O Si O Si O O O O Si O O O O O O O O O O Si O Si O Si O O O O O Si O O O O O Hf O Hf Hf Hf Hf O O O O Hf O O Hf O O Hf O O Hf O O Hf O O O Hf O O O O Hf O Hf Hf O O O Hf O Hf O Hf O Hf O O Hf O O O O O O O O O O Hf Hf O Hf O Hf O O Hf O Mg Ba O Mg Mg Mg Ba Mg O O O O Mg O O O", "tags": "0001011001011100000101101101110001101010100110110100101011000011010100011111211122112121222222122211211121212212221112121112222121121121221221121111111111111111", "positions_angstrom": [[5.747, 2.725, 7.403], [1.735, 3.892, 5.434], [0.318, 4.396, 7.581], [6.274, 3.054, 8.891], [6.294, 5.914, 7.263], [4.722, 3.546, 11.456], [1.406, 3.872, 10.03], [0.259, 4.372, 5.953], [9.318, 0.576, 5.172], [7.523, 7.88, 17.234], [5.131, 6.697, 5.167], [9.556, 8.674, 10.94], [0.631, 4.945, 9.086], [0.656, 1.893, 11.67], [8.843, 1.992, 5.833], [10.344, 5.91, 5.55], [7.461, 5.685, 8.365], [9.013, 8.357, 5.812], [1.593, 8.544, 7.536], [6.501, 8.914, 10.911], [6.5, 4.325, 5.212], [5.586, 8.866, 9.564], [1.054, 1.468, 14.576], [5.953, 2.95, 5.814], [1.527, 7.938, 9.032], [6.123, 7.878, 12.019], [3.918, 0.04, 8.399], [9.787, 5.27, 9.898], [8.695, 5.872, 10.916], [4.204, 8.941, 8.769], [9.634, 3.344, 5.343], [9.035, 6.769, 6.014], [1.346, 0.962, 8.205], [1.538, 3.317, 11.576], [5.781, 2.335, 12.022], [6.416, 5.857, 5.633], [0.236, 8.5, 9.841], [2.049, 9.017, 6.054], [6.856, 1.747, 9.662], [10.226, 0.905, 8.236], [7.472, 6.309, 9.883], [4.352, 7.884, 7.506], [3.193, 3.701, 6.162], [1.487, 6.324, 8.968], [3.971, 4.927, 15.408], [0.735, 9.336, 5.196], [2.937, 8.432, 9.687], [2.442, 4.23, 15.454], [9.304, 1.963, 7.402], [6.849, 1.363, 11.23], [8.743, 6.346, 7.587], [9.842, 10.011, 7.509], [8.386, 4.909, 12.135], [4.4, 3.028, 5.249], [8.08, 9.002, 10.384], [3.531, 5.275, 6.643], [5.071, 3.619, 9.844], [3.179, 2.997, 11.721], [7.236, 1.981, 5.498], [2.794, 10.474, 6.161], [9.833, 9.723, 5.909], [7.792, 6.409, 5.059], [9.855, 1.015, 11.334], [8.378, 1.568, 11.871], [3.943, 6.858, 6.269], [9.71, 0.928, 9.742], [7.516, 4.09, 8.682], [9.392, 7.213, 11.692], [2.828, 7.73, 5.456], [3.059, 2.506, 7.284], [2.815, 0.906, 7.514], [6.292, 10.411, 11.559], [2.139, 0.268, 18.992], [5.735, 2.688, 19.246], [0.524, 2.99, 17.27], [0.503, 8.055, 17.362], [0.465, 5.604, 22.511], [7.452, 6.44, 14.277], [9.007, 3.945, 17.211], [0.418, 1.499, 18.796], [2.216, 8.268, 21.406], [7.464, 5.605, 22.511], [0.98, 4.202, 12.778], [9.292, 0.247, 18.961], [7.465, 6.857, 20.927], [5.649, 8.993, 15.476], [9.214, 8.268, 21.409], [7.365, 5.112, 17.23], [7.462, 4.133, 21.123], [5.711, 3.017, 21.413], [0.463, 9.383, 21.123], [9.212, 4.457, 22.938], [7.465, 0.352, 22.517], [7.462, 1.606, 20.935], [7.444, 10.394, 17.297], [0.464, 0.351, 22.517], [5.718, 9.705, 22.938], [2.214, 4.454, 22.94], [2.349, 3.866, 17.568], [2.191, 2.772, 19.305], [7.467, 9.386, 21.12], [5.708, 7.969, 19.17], [7.432, 6.484, 18.72], [7.529, 2.573, 17.102], [5.709, 1.649, 22.889], [4.195, 6.294, 14.584], [2.212, 6.897, 22.878], [0.458, 6.772, 18.881], [5.714, 6.9, 22.881], [3.963, 5.604, 22.509], [5.739, 9.271, 17.519], [3.96, 4.131, 21.121], [9.212, 9.703, 22.941], [9.215, 1.647, 22.889], [2.249, 9.268, 17.638], [9.183, 7.976, 19.261], [0.522, 10.198, 15.096], [2.211, 1.644, 22.892], [9.15, 9.254, 17.554], [5.711, 4.459, 22.935], [4.031, 1.314, 18.862], [4.08, 5.197, 17.071], [3.975, 10.438, 17.243], [2.212, 3.014, 21.416], [0.464, 6.856, 20.926], [3.964, 6.857, 20.925], [2.216, 9.702, 22.936], [9.568, 4.335, 15.242], [9.216, 6.898, 22.883], [5.719, 0.193, 19.059], [2.26, 8.023, 19.302], [0.464, 1.604, 20.934], [3.854, 7.907, 17.279], [10.018, 9.954, 11.914], [9.212, 3.016, 21.414], [4.042, 6.563, 18.794], [3.961, 1.605, 20.934], [5.717, 8.268, 21.406], [2.1, 5.534, 18.672], [3.966, 0.352, 22.516], [3.968, 9.384, 21.122], [9.194, 2.778, 19.191], [7.441, 1.388, 18.767], [0.464, 4.131, 21.124], [0.782, 3.461, 14.578], [3.859, 1.358, 14.943], [5.144, 4.799, 12.3], [7.434, 8.127, 15.187], [3.94, 8.069, 15.299], [9.168, 5.757, 13.743], [7.216, 3.525, 13.997], [5.756, 3.946, 17.619], [9.482, 5.494, 18.503], [5.677, 5.474, 19.073], [3.866, 2.576, 17.31], [0.475, 0.096, 17.043], [5.793, 6.402, 13.139], [2.256, 9.257, 15.363], [5.042, 3.751, 15.158], [9.249, 9.229, 15.398]]}, "structure_after_r2SCAN": {"cell_angstrom": [10.5, 10.5, 28.0], "elements": "O O O Si O Si O Si O O O Si Si O Si O Si O O Si O O O Si Si O O O Si Si O Si O Si O Si O Si O Si O O Si O Si O O O O Si O O O O O O O O O O Si O Si O Si O O O O O Si O O O O O Hf O Hf Hf Hf Hf O O O O Hf O O Hf O O Hf O O Hf O O Hf O O O Hf O O O O Hf O Hf Hf O O O Hf O Hf O Hf O Hf O O Hf O O O O O O O O O O Hf Hf O Hf O Hf O O Hf O Mg Ba O Mg Mg Mg Ba Mg O O O O Mg O O O", "tags": "0001011001011100000101101101110001101010100110110100101011000011010100011111211122112121222222122211211121212212221112121112222121121121221221121111111111111111", "positions_angstrom": [[5.747, 2.725, 7.403], [1.735, 3.892, 5.434], [0.318, 4.396, 7.581], [6.294, 3.043, 8.869], [6.294, 5.914, 7.263], [4.747, 3.547, 11.369], [1.528, 3.861, 9.88], [0.259, 4.372, 5.953], [9.318, 0.576, 5.172], [7.317, 8.242, 16.835], [5.131, 6.697, 5.167], [9.62, 8.712, 10.941], [0.681, 4.966, 9.056], [0.751, 1.892, 11.484], [8.843, 1.992, 5.833], [10.344, 5.91, 5.55], [7.461, 5.685, 8.365], [9.013, 8.357, 5.812], [1.593, 8.544, 7.536], [6.568, 8.971, 10.808], [6.5, 4.325, 5.212], [5.686, 8.958, 9.442], [0.758, 1.739, 14.229], [5.953, 2.95, 5.814], [1.589, 7.954, 9.038], [6.094, 7.94, 11.866], [3.918, 0.04, 8.399], [9.856, 5.274, 9.909], [8.744, 5.898, 10.886], [4.249, 8.958, 8.745], [9.634, 3.344, 5.343], [9.035, 6.769, 6.014], [1.346, 0.962, 8.205], [1.605, 3.327, 11.425], [5.822, 2.365, 11.962], [6.416, 5.857, 5.633], [0.33, 8.538, 9.886], [2.049, 9.017, 6.054], [6.911, 1.755, 9.63], [10.226, 0.905, 8.236], [7.519, 6.336, 9.862], [4.352, 7.884, 7.506], [3.193, 3.701, 6.162], [1.523, 6.348, 8.948], [3.801, 5.237, 15.068], [0.735, 9.336, 5.196], [3.007, 8.433, 9.686], [2.302, 4.497, 15.088], [9.304, 1.963, 7.402], [6.922, 1.408, 11.202], [8.743, 6.346, 7.587], [9.842, 10.011, 7.509], [8.37, 4.979, 12.11], [4.4, 3.028, 5.249], [8.165, 9.024, 10.341], [3.531, 5.275, 6.643], [5.062, 3.593, 9.768], [3.229, 2.956, 11.666], [7.236, 1.981, 5.498], [2.794, 10.474, 6.161], [9.833, 9.723, 5.909], [7.792, 6.409, 5.059], [9.902, 1.061, 11.296], [8.444, 1.638, 11.848], [3.943, 6.858, 6.269], [9.683, 0.876, 9.728], [7.516, 4.09, 8.682], [9.429, 7.254, 11.698], [2.828, 7.73, 5.456], [3.059, 2.506, 7.284], [2.815, 0.906, 7.514], [6.405, 10.445, 11.512], [1.952, 0.622, 18.56], [5.571, 3.058, 18.82], [0.377, 3.302, 16.868], [0.325, 8.367, 16.89], [0.287, 5.976, 22.091], [7.234, 6.684, 14.117], [8.871, 4.308, 16.944], [0.255, 1.815, 18.373], [2.038, 8.64, 20.986], [7.286, 5.977, 22.091], [1.018, 4.281, 12.525], [9.111, 0.615, 18.54], [7.288, 7.229, 20.507], [5.454, 9.377, 15.056], [9.036, 8.64, 20.989], [7.203, 5.433, 16.907], [7.285, 4.505, 20.703], [5.534, 3.389, 20.993], [0.286, 9.755, 20.703], [9.035, 4.829, 22.518], [7.288, 0.724, 22.097], [7.284, 1.978, 20.515], [7.266, 10.759, 16.875], [0.287, 0.723, 22.097], [5.541, 10.077, 22.518], [2.037, 4.827, 22.52], [2.167, 4.222, 17.21], [2.022, 3.125, 18.908], [7.289, 9.758, 20.7], [5.508, 8.352, 18.761], [7.239, 6.86, 18.327], [7.428, 2.906, 16.685], [5.532, 2.021, 22.469], [3.99, 6.586, 14.211], [2.035, 7.269, 22.458], [0.287, 7.157, 18.466], [5.536, 7.272, 22.461], [3.785, 5.976, 22.089], [5.553, 9.634, 17.097], [3.783, 4.503, 20.701], [9.034, 10.075, 22.521], [9.038, 2.019, 22.469], [2.066, 9.622, 17.188], [9.019, 8.372, 18.841], [0.306, 10.438, 14.653], [2.034, 2.017, 22.472], [8.958, 9.61, 17.133], [5.534, 4.831, 22.515], [3.85, 1.665, 18.451], [3.862, 5.562, 16.711], [3.786, 10.8, 16.836], [2.034, 3.386, 20.996], [0.286, 7.228, 20.506], [3.787, 7.229, 20.506], [2.039, 10.074, 22.516], [9.466, 4.705, 15.002], [9.039, 7.27, 22.463], [5.547, 0.56, 18.632], [2.07, 8.411, 18.872], [0.286, 1.976, 20.514], [3.673, 8.261, 16.841], [10.067, 10.007, 11.94], [9.034, 3.388, 20.995], [3.848, 6.946, 18.385], [3.784, 1.978, 20.514], [5.539, 8.64, 20.987], [1.9, 5.904, 18.286], [3.789, 0.724, 22.096], [3.791, 9.756, 20.702], [9.031, 3.148, 18.795], [7.267, 1.742, 18.35], [0.286, 4.503, 20.704], [0.592, 3.734, 14.33], [3.582, 1.734, 14.546], [5.136, 4.839, 12.149], [7.204, 8.472, 14.775], [3.771, 8.407, 14.855], [8.95, 6.099, 13.642], [7.178, 3.614, 13.944], [5.563, 4.325, 17.222], [9.3, 5.88, 18.177], [5.479, 5.862, 18.677], [3.673, 2.931, 16.926], [0.281, 0.39, 16.618], [5.657, 6.491, 12.964], [2.089, 9.594, 14.924], [4.941, 4.11, 14.908], [9.019, 9.526, 14.988]]}, "run_times": ["melt and quench of 2 cells with the learned potential PET-MAD, 64 runs (160 atoms): 1,922 to 4,741 s each on 4 vCPUs (AMD EPYC, Intel Xeon).", "r²SCAN relaxation, 128 runs (160 atoms): 96 to 1,049 s each on 16 vCPUs (AMD EPYC, Intel Xeon).", "HSE06 single point, 4 runs (160 atoms): 416 to 700 s each on 16 vCPUs (AMD EPYC, Intel Xeon)."]}